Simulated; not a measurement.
{"formula": "Sc2Zr5Al", "space_group": "Amm2", "property": "relaxed structure and formation energy", "method": {"name": "r²SCAN", "program": "dft", "known_error": "On alloys and other crystals with few anions or none in our tests, it missed measured formation enthalpies by 0.05 eV per atom and volumes by 1.5% on average. Its competing phases and elements may have used any of our builds. Put on one zero, their energies agreed within 0.13 meV per atom in nine of ten, but about one magnetic run in fifty ended in another state."}, "notes": ["A learned potential took the relaxation's first steps, and DFT finished it. No distortion of lower symmetry was looked for, except any that an order of spins or orbitals brings, so the crystal may be unstable against one.", "The hull is built from a list of measured and predicted phases of these elements, in the same method. Most of those were relaxed by a learned potential and then loosely by DFT, which in a few left the potential's cell as it was.", "In our tests the cohesive energies of 22 transition metals missed by 0.4 eV per atom on average, and a compound carries its elements' errors in proportion.", "The states at the Fermi level are averaged over about 0.1 eV.", "A label such as Sc1 counts that element's sites, in the structure's order.", "The formation energy is relative to hcp Sc (ferromagnetic in r²SCAN, unlike the real metal; the moments lower that metal by about 40 meV per Sc atom), ω-Zr (lower in r²SCAN than its usual form) and fcc Al.", "Our list of phases has no other structure of this formula, so none was compared."], "structure": {"cell": {"a": 5.036, "b": 6.467, "c": 11.105}, "sites": [["Sc", "2a", 0, 0, 0], ["Sc", "2b", 0.5, 0, 0.338], ["Zr", "2a", 0, 0, 0.5082], ["Zr", "4d", 0, 0.2384, 0.7594], ["Zr", "4e", 0.5, 0.2439, 0.5847], ["Al", "2b", 0.5, 0, 0.8391]], "relaxed_in": "r²SCAN", "before_relaxation": {"source": "a calculated one from the Open Quantum Materials Database", "space_group": "Amm2", "cell": {"a": 5.059, "b": 6.41, "c": 11.088}, "sites": [["Sc", "2a", 0, 0, 0], ["Sc", "2b", 0.5, 0, 0.3405], ["Zr", "2a", 0, 0, 0.5094], ["Zr", "4d", 0, 0.2404, 0.7594], ["Zr", "4e", 0.5, 0.2457, 0.5878], ["Al", "2b", 0.5, 0, 0.8404]]}}, "values": {"formation_energy_eV_per_atom": -0.078, "energy_above_hull_meV_per_atom": 83, "cohesive_energy_eV_per_atom": 5.09, "band_gap_eV": 0.0, "states_at_fermi_level_per_eV_per_atom": 1.0, "unenhanced_sommerfeld_coefficient_mJ_per_K2_per_mol_of_atoms": 2.35, "density_g_per_cm3": 5.26, "volume_Å3_per_atom": 22.6, "magnetic_order": "none", "dimensions_of_bonding": 3, "is_polar": true, "nearest_neighbours_Å": {"Zr–Al": 3.08, "Zr–Zr": 3.08, "Sc–Zr": 3.09}, "neighbours": {"Sc1": "10 Zr at 3.09 to 3.34 Å and 2 Al at 3.09 Å [anticuboctahedron]", "Sc2": "10 Zr (2 at 3.15, 6 at 3.16 and 2 at 3.26 Å) and 2 Al at 3.23 Å [anticuboctahedron]", "Zr1": "8 Zr (4 at 3.09, 2 at 3.19 and 2 at 3.24 Å) and 4 Sc (2 at 3.15 and 2 at 3.23 Å) [anticuboctahedron]", "Zr2": "2 Al at 3.08 Å, 6 Zr at 3.08 to 3.38 Å and 4 Sc (1 at 3.09, 2 at 3.16 and 1 at 3.34 Å) [anticuboctahedron]", "Zr3": "6 Zr at 3.09 to 3.31 Å, 4 Sc (3 at 3.16 and 1 at 3.26 Å) and 2 Al at 3.19 and 3.24 Å [anticuboctahedron]", "Al": "8 Zr (4 at 3.08, 2 at 3.19 and 2 at 3.24 Å) and 4 Sc (2 at 3.09 and 2 at 3.23 Å) [anticuboctahedron]"}, "lowest_mixture_of_other_formulas": [{"formula": "ScZr8", "space_group": "P6/mmm", "share_of_atoms": 0.5, "formation_energy_eV_per_atom": -0.02, "structure_is_by_analogy": true}, {"formula": "Sc3Al", "space_group": "P6_3/mmc", "share_of_atoms": 0.259, "formation_energy_eV_per_atom": -0.295, "structure_is_from": "the Materials Project"}, {"formula": "Zr3Al", "space_group": "Pm-3m", "share_of_atoms": 0.241, "formation_energy_eV_per_atom": -0.309, "structure_is_from": "the Materials Project"}], "energy_above_that_mixture_meV_per_atom": 83}, "notes_on_the_results": {"notes": ["No lower state came from starting with parallel or opposed spins."]}, "run_times": {"relaxation_and_ground_state": ["The learned potential PET-MAD, first guess at the structure, which DFT may not use (8 atoms): 15 s on 4 vCPUs (AMD EPYC).", "r²SCAN single point, 17 runs (8 atoms): from 10 s (192 k-points, light settings) to 36 s (192 k-points, spin-polarised, light settings) on 4 vCPUs (AMD EPYC), summing to 7.0 min.", "r²SCAN single point, 4 runs (16 atoms, 96 k-points, spin-polarised, light settings): 19 to 28 s each on 16 vCPUs (AMD EPYC), summing to 92 s.", "r²SCAN relaxation (8 atoms, 240 k-points, 5 steps): 18 s on 16 vCPUs (AMD EPYC).", "r²SCAN single point with band energies (8 atoms, 252 k-points, bands at 202 k-points): 12 s on 16 vCPUs (AMD EPYC).", "Together these used 62 vCPU-minutes."]}}